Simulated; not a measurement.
{"film": "borophosphosilicate glass with three B and two P to 14 Si", "guest": "Na", "charge": "+1", "method": "Plane-wave PAW DFT in our DFT code, at Γ, in fixed periodic cells with one added atom of the guest. Many starts were proposed by a learned potential, and r²SCAN found every structure here, with a cutoff of 330 eV, coarse grids and a held total spin. Energies are single points at those structures, with a free spin and the program's search for lower electronic states, in r²SCAN, r²SCAN+rVV10 and PBEsol at 570 eV, and in HSE06 and DD-PBE0 at 510 eV. (The cutoffs are smooth, and the program's warnings quote their upper ends, 10% higher.) Another method may prefer another site, spin or path than r²SCAN's. DD-PBE0 is PBE0 with 1/ε∞ of exact exchange, here 0.46. A full shell with a wide gap was tested for a magnetic state only in r²SCAN. There is no spin–orbit coupling, and no thermal or zero-point term. A cell's highest filled and lowest empty Kohn–Sham levels are given where they lie at the guest, shifted for its images, which can put them outside the gap.", "cells": "The film is modelled by 5 periodic cells, with no surface, which were chosen from 12 for a low energy and a wide gap. Each was built from chosen groups, with no dangling bond, by Wooten, Winer and Weaire's bond switching on our own rough springs, at a chosen 2.18 g/cm³, so its chemistry is assumed, and a deposited film has more defects. The learned potential PET-MAD-S 1.6 then relaxed each, with or without a brief anneal, and kept whichever of 40 or more local disturbances lowered it, and r²SCAN+rVV10 relaxed it to zero stress. This record uses 2 of them.", "check_against_measurements": "This film and charge haven't been checked. In the method's main check, which it missed, singly charged ions' barriers in SiO₂ and As₂Se₃ were about a quarter too low. Six looser comparisons were from 56% too low to 31% too high, and four disputed or doubtful measurements were missed by factors of 2 to 9.", "known_errors": "Cells' barriers scatter by a median 21% of their mean. A missed chain leaves a barrier too high, and a missed site too low. Searched twice as hard from another seed, 11 barriers under 2.8 eV moved by a mean of 7% (37% at worst). Higher ones are usually too high: 11 moved by a mean of 12% (39% at worst), mostly downwards. The RPA, at r²SCAN's structures, differed from 113 full shells' barriers by a mean of 4%, and VASP's r²SCAN from 14 barriers by 1%. In cells four times as large, 9 barriers at charge +1 moved by a mean of 1.4%, and 3 other saddles weren't found again. Real films have rarer and deeper traps, and other defects, than a few small cells do.", "film_alone": {"atoms_in_a_cell": {"Si": 28, "B": 6, "P": 4, "O": 75}, "density_g_per_cm3": 2.26, "r²SCAN_permittivity_at_Γ_as_a_median_of_three_cells": {"static": 3.95, "optical": 2.19}, "gap_at_Γ_eV": {"r²SCAN": 5.89, "r²SCAN+rVV10": 5.76, "PBEsol": 5.25, "HSE06": 7.01, "DD-PBE0": 9.91}}, "definitions": "A cell's barrier is the highest top on the lowest chain of hops found that takes the guest from its lowest site to a site at least 10 Å away, and counts from the lowest site. The search, in r²SCAN, pulled the guest from the low sites in many directions, ran elastic bands between some of them, converged the saddles that mattered, and relaxed to both sides of each. The other methods were run only at the first site and r²SCAN's one or two highest tops, so they can miss their own highest. It's that atom's own barrier, with no field and no other defect. The charge is the whole cell's, and the barrier has no correction for its images. The film's strain energy is that of its atoms as they stand, with the guest taken away, over the untouched film. Its lasting change compares the last site with the first, each emptied and relaxed. Two of the film's atoms count as bonded up to 0.33 Å over their covalent radii's sum, unless both are Si, Ge, B or P and they share two or more N, O or C neighbours. A bond is listed as broken or made only if their distance also changes by over 0.5 Å, and a metal's contacts with metals, Si or Ge aren't listed.", "this_charge's_mean_energy_over_the_stablest_at_mid-gap_eV": {"r²SCAN": 0.0, "HSE06": 0.0}, "mean_barrier_eV": {"r²SCAN": 1.26, "r²SCAN+rVV10": 1.25, "PBEsol": 1.2, "HSE06": 1.31, "DD-PBE0": 1.4}, "methods_spread_percent_of_r²SCAN's": 16, "methods_agree_on_the_cells'_order": true, "rates": {"about": "log₁₀ of the rate a second of such a move, from each method's mean barrier, with an assumed prefactor of 10¹³ a second, no field, and the film and the charge unchanged. An error of 0.2 eV is 1.5 powers of ten at 400 °C.", "100 °C": {"r²SCAN": -4.0, "r²SCAN+rVV10": -3.9, "PBEsol": -3.2, "HSE06": -4.7, "DD-PBE0": -5.9, "r²SCAN's_slowest_and_fastest_cells": [-4.2, -4.0]}, "400 °C": {"r²SCAN": 3.6, "r²SCAN+rVV10": 3.6, "PBEsol": 4.0, "HSE06": 3.2, "DD-PBE0": 2.5, "r²SCAN's_slowest_and_fastest_cells": [3.5, 3.6]}}, "by_cell": {"cell 1": {"search": "132 pulls and 8 bands met 22 sites and 9 converged saddles, in 6,696 force calls, of which the last 3,577 gained little or nothing.", "barrier_eV": {"r²SCAN": 1.26, "r²SCAN+rVV10": 1.24, "PBEsol": 1.21, "HSE06": 1.31, "DD-PBE0": 1.36, "RPA on r²SCAN's orbitals, at Γ only, with a screening cutoff of 400 eV": 1.28}, "r²SCAN": {"lowest_site": {"film's_bonds_changed": "none", "neighbours_Å": "O 2.18, O 2.25, O 2.64, O 2.77", "guest's_Bader_charge_e": 0.92, "cell's_moment_μB": 0, "film's_strain_energy_eV": 0.3, "atoms_within_3.6_Å_of_the_guest_xyz": "O 0.22 -2.06 0.68; O -0.74 1.01 -1.87; O 2.53 0.61 -0.44; O 0.25 1.60 2.25; O -2.12 -1.81 -1.29; O 0.12 -2.24 -2.57; O 2.45 -1.79 -1.61; Si -0.69 2.86 1.89; O -2.15 2.21 1.72; Si 3.37 -0.75 -0.81; O -0.30 3.52 0.47; P 0.03 -3.51 0.62; O 1.75 -0.18 3.10; O 1.57 2.95 -1.29; Si 2.78 2.23 -0.49"}, "highest_top": {"distance_from_the_lowest_site_Å": 9.5, "film's_bonds_changed_since_then": "none", "neighbours_Å": "O 2.14, O 2.23, O 2.35, O 2.53, O 2.56, O 2.85", "guest's_Bader_charge_e": 0.89, "cell's_moment_μB": 0, "film's_strain_energy_eV": 0.61, "atoms_within_3.6_Å_of_the_guest_xyz": "O 0.94 -1.53 1.17; O -1.58 0.45 1.51; O 1.45 1.03 -1.53; O -1.08 1.18 -1.96; O 0.09 -1.03 -2.34; Si 0.28 0.57 -2.55; B -0.82 0.95 2.56; O 0.43 0.39 2.79; P 1.37 -0.81 2.37; O 0.44 2.79 1.22; B 2.78 0.66 -1.61; O 3.13 -0.44 -0.90; Si -3.13 0.46 0.96; O -3.21 1.22 -0.46; O 2.78 -0.15 2.22; Si -2.50 1.91 -1.72"}, "hops": [{"top_eV": 1.23, "neighbours_at_the_top_Å": "O 2.59, O 2.73, O 2.76", "next_site_eV": 0.57, "neighbours_there_Å": "O 2.14, O 2.38, O 2.40, O 2.51, O 2.61", "guest_moves_Å": 7.5, "film's_largest_move_Å": 1.2, "lesser_sites_passed": 4}, {"top_eV": 1.26, "neighbours_at_the_top_Å": "O 2.14, O 2.23, O 2.35, O 2.53, O 2.56, O 2.85", "next_site_eV": 1.0, "neighbours_there_Å": "O 2.19, O 2.19, O 2.38, O 2.46, O 2.65, O 2.65", "guest_moves_Å": 3.6, "film's_largest_move_Å": 1.2, "lesser_sites_passed": 1}], "film's_bonds_changed_at_the_end": "none", "lasting_change_in_the_film_eV": 0.0}}, "cell 2": {"search": "180 pulls and 5 bands met 35 sites and 12 converged saddles, in 7,518 force calls, of which the last 3,695 gained little or nothing.", "barrier_eV": {"r²SCAN": 1.27, "r²SCAN+rVV10": 1.26, "PBEsol": 1.19, "HSE06": 1.32, "DD-PBE0": 1.43}, "r²SCAN": {"lowest_site": {"film's_bonds_changed": "none", "neighbours_Å": "O 2.27, O 2.29, O 2.45, O 2.81", "guest's_Bader_charge_e": 0.92, "cell's_moment_μB": 0, "film's_strain_energy_eV": 0.35, "atoms_within_3.6_Å_of_the_guest_xyz": "O -0.34 -0.96 -2.03; O 0.06 2.16 -0.76; O -2.08 -1.03 0.78; O -0.44 0.63 2.71; O 1.14 -1.38 2.32; O 1.76 1.04 -2.17; P 0.85 2.31 -1.99; Si -3.23 0.15 0.83; Si 0.01 -0.80 3.33; O -2.70 1.36 1.73; P 0.35 -1.77 -3.04; Si -2.44 -2.57 0.34"}, "highest_top": {"distance_from_the_lowest_site_Å": 8.9, "film's_bonds_changed_since_then": "none", "neighbours_Å": "O 2.40, O 2.43, O 2.46, O 2.81", "guest's_Bader_charge_e": 0.93, "cell's_moment_μB": 0, "film's_strain_energy_eV": 0.34, "atoms_within_3.6_Å_of_the_guest_xyz": "O 2.00 -1.09 0.75; O -1.35 2.01 -0.19; O 1.49 -1.15 -1.59; O -2.05 0.56 1.83; Si -2.63 1.25 0.48; O -2.96 0.08 -0.57; P 2.42 -1.90 -0.53; Si 2.82 0.04 1.63; O 1.75 0.34 2.77; O 3.02 1.34 0.71; O -0.42 -3.16 1.23; O -2.54 -2.41 -0.15"}, "hops": [{"top_eV": 0.95, "neighbours_at_the_top_Å": "O 2.03, O 2.32, O 2.33, O 2.36, O 2.68", "next_site_eV": 0.69, "neighbours_there_Å": "O 2.13, O 2.21, O 2.42, O 2.50, O 2.76", "guest_moves_Å": 4.1, "film's_largest_move_Å": 0.3}, {"top_eV": 1.2, "neighbours_at_the_top_Å": "O 2.42, O 2.43, O 2.44, O 2.58, O 2.70", "next_site_eV": 1.01, "neighbours_there_Å": "O 2.27, O 2.37, O 2.39, O 2.48", "guest_moves_Å": 4.9, "film's_largest_move_Å": 0.5}, {"top_eV": 1.27, "neighbours_at_the_top_Å": "O 2.40, O 2.43, O 2.46, O 2.81", "next_site_eV": 0.93, "neighbours_there_Å": "O 2.44, O 2.44, O 2.52, O 2.56, O 2.78", "guest_moves_Å": 3.8, "film's_largest_move_Å": 0.4}], "film's_bonds_changed_at_the_end": "none", "lasting_change_in_the_film_eV": 0.0}}}, "run_times": ["further relaxations at one charge, in r²SCAN at the searches' cutoff, in our DFT code, 2 runs (114 atoms): 1,129 to 1,836 s each on 8 vCPUs (AMD EPYC).", "a stretch of the search for hops, in r²SCAN at the searches' cutoff, in our DFT code, 6 runs (114 atoms): 1,870 to 7,429 s each on 8 vCPUs (AMD EPYC).", "single points in r²SCAN, with the search for lower states, in our DFT code, 4 runs (113 to 114 atoms): 112 to 224 s each on 8 vCPUs (AMD EPYC).", "single points in r²SCAN, then r²SCAN+rVV10, then PBEsol, with the search for lower states, in our DFT code, 6 runs (114 atoms): 57 to 133 s each on 8 vCPUs (AMD EPYC).", "single points in HSE06, then DD-PBE0, with the search for lower states, in our DFT code, 6 runs (114 atoms): 14 to 17 s each on one H200.", "relaxations of the film with the guest taken out, in r²SCAN at the searches' cutoff, in our DFT code, 2 runs (113 atoms): 179 to 341 s each on 4 vCPUs (AMD EPYC).", "single point with r²SCAN, then the RPA, in our DFT code, 3 runs (114 atoms): 41 to 42 s each on one H200."]}